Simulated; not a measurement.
{"formula": "Ta3N5", "space_group": "Cmcm", "property": "point defect", "of": {"defect": "Nb on Ta's site", "site": ["Ta", "8f", 0, 0.1334, 0.56]}, "method": {"name": "r²SCAN supercell at one k-point, searched from several starting structures in PBEsol, relaxed in VASP, given its energies by single points in our DFT code, corrected for its size, and set against HSE06's band edges, with VASP's changes of energy in a larger supercell of 160 atoms", "program": "VASP 6.6.1 for the supercells' structures, with our DFT code for their energies, our DFT code for the band edges and the permittivity, and pydefect 0.10.1 for the correction", "known_error": "This sort of defect wasn't checked systematically, but donors' levels deeper than 0.1 eV were 0.4 eV from measured ones on average, and anion vacancies' 0.6 eV; formation energies were 0.5 eV off for Schottky and Frenkel pairs, nearly all in halides, and a like calculation of neutral oxygen vacancies was 0.8 eV off; those tests had no larger supercell. All those tests but the oxygen vacancies' had VASP's energies for the supercells, and not our DFT code's. The cells weren't relaxed again in our DFT code, which would usually change the energies only slightly."}, "notes": ["Where Nb has a partly filled d or f shell, its levels are less sure, since r²SCAN misplaces such a shell.", "The remaining notes are on the crystal's structure and ground state.", "The gap in r²SCAN is typically 20 to 30% too narrow, by our tests."], "caution": "Some of these results are doubtful; see the notes after them.", "values": {"host_band_gap_eV": 2.24, "stable_charges": [0], "transition_levels": [], "formation_energy_with_fermi_level_at_valence_band_top_eV": {"+2": 0.99, "0": 0.53, "-1": 3.17, "-2": 5.89}, "formation_energy_with_fermi_level_in_mid_gap_eV": 0.53, "growth_for_these_energies": {"chemical_potentials_from_elements_at_0_K_eV": {"Nb": -1.7, "Ta": -1.7}, "in_equilibrium_with": ["solid TaN from the Materials Project", "solid Ta₂NbN₃ from our own calculations"]}}, "structure": {"cell": {"a": 3.873, "b": 10.26, "c": 10.296}, "sites": [["Ta", "4c", 0, 0.1968, 0.25], ["Ta", "8f", 0, 0.1334, 0.56], ["N", "4c", 0, 0.7631, 0.25], ["N", "8f", 0, 0.047, 0.1188], ["N", "8f", 0, 0.3079, 0.0741]], "relaxed_in": "r²SCAN", "starting_structure": "a measured one from the Crystallography Open Database"}, "ground_state": {"method": "r²SCAN", "program": "our DFT code", "energy_above_hull_meV_per_atom": 0, "magnetic_order": "none"}, "notes_on_the_results": {"notes": ["Charges from +2 to −2 were calculated, in a supercell of 80 atoms whose images lie 10.3 Å apart. There, at one mean-value k-point, away from Γ, VASP relaxed 66 defect structures with PBEsol, and then, with r²SCAN, the best at each charge that the defect held. A relaxation stops, often at its first step in the second functional, once it is predicted to gain under 4 meV more in the first or 8 meV in the second, and that gain is counted. One that runs out of steps may have up to 50 meV left. The size correction (after Kumagai and Oba) uses a static permittivity of 33 to 56 by axis. Each of two sites of Ta had its own search through the charges. The numbers here are for the site Ta2, on which the defect costs least in r²SCAN, to within 0.1 eV, in mid-gap.", "Aligned by the mean electrostatic potential, HSE06's valence-band top lies 0.43 eV below r²SCAN's, and its conduction-band bottom 0.22 eV above r²SCAN's, whose gap is 1.58 eV with the supercell's settings. These values leave out spin–orbit coupling, which hardly changes the ground state's gap. Unless it is said below, a deep level stays put while those edges move, so its depth changes by that edge's shift.", "The formation energies and levels are from single points in our DFT code with r²SCAN, at the same k-point, on the structures that VASP relaxed: the perfect cell's and the defect's at charges of +2, +1, 0, −1 and −2. The elements' energies are our DFT code's too, as the chemical potentials are. The structures, the spins, the orbitals that decide which states count and the changes in the larger supercell are VASP's. So are r²SCAN's own gap and band edges above. Any other structure's energy is VASP's, plus the two codes' difference at the nearest of those charges.", "With r²SCAN, VASP also relaxed the states that are stable or nearly so in a larger supercell, of 160 atoms whose images lie 12.9 Å apart, and corrected them likewise. That changed their energies by 0.00 eV at 0. The results include those changes, while the structures and any other state's energy are the first cell's. Counting from the valence-band top, the first cell alone gave no level in the gap.", "The defect is neutral at every Fermi level, with no level in the gap. No positive state was found to be stable in the gap (though the crossing (+2/0) lies only 0.23 eV inside the valence band). No negative state was found to be stable in the gap (though the crossing (0/−1) lies only 0.40 eV inside the conduction band).", "At a charge of 0, it has 6 N at 1.94 to 2.30 Å, where Ta had 6 N at 1.95 to 2.26 Å.", "At a charge of +2 it or the atoms near it can rearrange, but the best such structure that was found misses being stable by 0.46 eV where it comes nearest: it has 6 N at 1.91 to 2.26 Å, where Ta had 6 N at 1.95 to 2.26 Å, and lies 0.3 Å off the site, and one N atom has moved 0.8 Å off its site.", "By these energies the crystal can't form from N₂ at 1000 K and 1 bar (−1.03 eV for N), so the growth that needs the least of that gas is taken, whether or not it is the best.", "The levels on the other site are only for information, and are from r²SCAN's energies in the first supercell, counted from HSE06's valence-band top. On Ta1 it costs 0.03 eV more in mid-gap, and has (+4/0) unsettled at 0.54 eV. So a lower state on another site may have been missed.", "At a charge of −1 and −2, where it isn't stable, the last carriers may be the band's own, which only so small a cell holds near the defect. An electron that might trap itself beside it wasn't sought. Only the nearest neighbours are listed, so longer bonds may be left out. An element's sites are numbered in the order in which the structure lists them."]}, "run_times": {"this_property": ["Our DFT code, r²SCAN single point, 7 runs: from 7 s (16 atoms, 48 k-points) to 3.2 min (80 atoms, 1 k-point, spin-polarised, charged cell) on 4 vCPUs, summing to 10 min.", "Our DFT code, HSE06 single point with band energies (16 atoms, 81 k-points, bands at 10 k-points): 2.4 min on 16 vCPUs (AMD EPYC).", "Our DFT code, r²SCAN single point with band energies (16 atoms, 96 k-points, bands at 4 k-points): 10 s on 4 vCPUs (AMD EPYC).", "Our DFT code, r²SCAN DFPT Γ-point phonons, permittivity and Born charges with their ground state (16 atoms, 80 k-points, further k-points of its own for the field's response): 58 s on 16 vCPUs (Intel Xeon).", "pydefect, finite-size charge corrections, 80 runs: 2 to 4 s each on 4 vCPUs, summing to 3.1 min.", "Its runs, timed or not, include those on the perfect crystal, and any on an element, but not those behind its hull of competing phases."]}}